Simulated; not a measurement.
{"formula": "BiTeBr", "space_group": "P6_3mc", "property": "Bader charges", "method": {"name": "r²SCAN+rVV10, with Bader's analysis of the density", "program": "our DFT code", "known_error": "In our tests on over 100 crystals, our DFT code's and VASP's mean charges of an element differed by 0.01 e in the median, and by about 0.3 e at most, in perchlorates, where our DFT code's match a calculation with all the electrons."}, "notes": ["A Bader charge is not an oxidation state: in a salt it's usually smaller, and in an alloy it also counts how the atoms share the space.", "Our own script averages the atoms' charges, and gives any maximum of the density on a bond between two like atoms of a non-metal or metalloid to those atoms.", "The values leave out spin–orbit coupling.", "The remaining notes are on the crystal's structure and ground state.", "The ground state's two gaps alone don't show whether spin–orbit coupling has inverted the bands.", "Without spin–orbit coupling, the gap in r²SCAN+rVV10 of a compound of Pb, Bi or Po can be far wider than the real one, as it is in PbTe and Bi₂Te₃.", "With spin–orbit coupling a gap in r²SCAN+rVV10 is usually too narrow, unless the bands are inverted, so it needn't be nearer the real one than the gap without."], "values": {"mean_charges_e": {"Bi": 0.99, "Te": -0.4, "Br": -0.59}, "mean_basin_volumes_Å3": {"Bi": 25.9, "Te": 41.9, "Br": 37.5}}, "structure": {"cell": {"a": 4.281, "c": 13.273}, "sites": [["Bi", "2b", "1/3", "2/3", 0], ["Te", "2b", "1/3", "2/3", 0.3691], ["Br", "2a", 0, 0, 0.141]], "relaxed_in": "r²SCAN+rVV10", "starting_structure": "a calculated one from the Alexandria database"}, "ground_state": {"method": "r²SCAN+rVV10", "program": "our DFT code", "energy_above_hull_meV_per_atom": 0, "magnetic_order": "none"}, "run_times": {"this_property": ["Our DFT code, r²SCAN+rVV10 single point with Bader charges (6 atoms, 243 k-points): 7 s on 4 vCPUs (AMD EPYC)."]}}